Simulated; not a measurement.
{"formula": "Sr2CaBN3", "space_group": "P4/mmm", "property": "Seebeck coefficient against doping and temperature", "of": {"carriers": "electrons"}, "method": {"name": "Boltzmann equation at a constant relaxation time, on HSE06's bands with spin–orbit coupling, as our own script fitted them to its levels and r²SCAN's", "program": "The DFT code and BoltzTraP2 26.3.1", "known_error": "In our only tests with gaps over 1 eV in r²SCAN, on three oxides and TiCoSb, whose gaps reach 2.2 eV, it fell short of all 14 measured coefficients, typically by a third. Our checks add no k-points between the lines that a note describes, so a value can occasionally be off by several times what they show, above all where many bands cross near an edge, as in a supercell."}, "notes": ["Each mass is that of one parabolic band with as many electrons and the same conductivity or Seebeck coefficient.", "The values without an axis are for grains of all orientations side by side.", "While one sign of carrier conducts, the coefficient depends on how the relaxation time changes with energy, and not on its length. The second set of values has scattering in proportion to the density of states, which in doped crystals missed measurements by more, nearly always falling short, and sometimes had the wrong sign.", "Doping only moves the Fermi level in the static crystal's bands, which is crude at 10²¹ per cm³. Phonon drag and polarons are left out, and whether the crystal can be so doped or so heated isn't calculated.", "The remaining notes are on the crystal's structure and ground state.", "The gap in r²SCAN is typically 20 to 30% too narrow, by our tests."], "caution": "Some of these results are doubtful; see the notes after them.", "values": {"net_doping_per_cm3": [1e+18, 1e+19, 1e+20, 1e+21], "seebeck_coefficient_microvolt_per_K": {"300 K": [-359, -174, -51, null], "600 K": [-450, -257, -97, null], "900 K": [-506, -311, -138, null]}, "seebeck_coefficient_with_scattering_by_density_of_states_microvolt_per_K": {"300 K": [-313, -133, -27, null], "600 K": [-400, -208, -59, null], "900 K": [-451, -256, -88, null]}, "seebeck_coefficient_by_axis_microvolt_per_K": {"a": {"300 K": [-359, -174, -50, null], "600 K": [-450, -256, -96, null], "900 K": [-505, -310, -136, null]}, "c": {"300 K": [null, null, -51, null], "600 K": [-451, -257, -99, null], "900 K": [-508, -312, -140, null]}}, "conductivity_over_relaxation_time_1e18_per_ohm_m_s": {"300 K": [0.082, 0.81, 7.3, null], "600 K": [0.078, 0.78, 7.1, null], "900 K": [0.075, 0.74, 6.9, null]}, "conductivity_over_relaxation_time_by_axis_1e18_per_ohm_m_s": {"a": {"300 K": [0.061, 0.61, 5.4, null], "600 K": [0.058, 0.58, 5.3, null], "900 K": [0.055, 0.55, 5.1, null]}, "c": {"300 K": [null, 1.2, 11, null], "600 K": [0.12, 1.2, 11, null], "900 K": [0.11, 1.1, 11, null]}}, "undoped_seebeck_coefficient_microvolt_per_K": {"900 K": -403}, "undoped_seebeck_coefficient_with_scattering_by_density_of_states_microvolt_per_K": {"900 K": -912}, "undoped_seebeck_coefficient_by_axis_microvolt_per_K": {"a": {"900 K": -39}, "c": {"900 K": -1040}}, "undoped_conductivity_over_relaxation_time_1e18_per_ohm_m_s": {"900 K": 0.00021}, "undoped_conductivity_over_relaxation_time_by_axis_1e18_per_ohm_m_s": {"a": {"900 K": 0.0002}, "c": {"900 K": 0.00023}}, "undoped_carriers_of_each_sign_per_cm3": {"900 K": 2000000000000000.0}, "fermi_level_above_the_conduction_band_bottom_eV": {"300 K": [-0.04, 0.03, 0.21, null], "600 K": [-0.14, -0.01, 0.19, null], "900 K": [-0.26, -0.08, 0.17, null]}, "conductivity_mass_in_electron_masses": {"300 K": [0.34, 0.35, 0.39, null], "600 K": [0.36, 0.36, 0.39, null], "900 K": [0.38, 0.38, 0.41, null]}, "seebeck_mass_in_electron_masses": {"300 K": [0.35, 0.35, 0.37, null], "600 K": [0.36, 0.36, 0.38, null], "900 K": [0.37, 0.37, 0.39, null]}, "highest_power_factor_over_relaxation_time_1e10_W_per_m_K2_s": {"300 K": 2.6, "600 K": 7.0, "900 K": 16}, "doping_at_that_power_factor_per_cm3": {"300 K": 2e+19, "600 K": 6e+19, "900 K": 5e+20}, "seebeck_coefficient_at_that_power_factor_microvolt_per_K": {"300 K": -136, "600 K": -130, "900 K": -75}, "with_a_coefficient_of_at_least_100_microvolt_per_K": {"highest_power_factor_over_relaxation_time_1e10_W_per_m_K2_s": {"900 K": 13}, "doping_at_that_power_factor_per_cm3": {"900 K": 1e+20}, "seebeck_coefficient_at_that_power_factor_microvolt_per_K": {"900 K": -118}}, "gap_of_these_bands_eV": 1.69}, "structure": {"cell": {"a": 3.716, "c": 8.379}, "sites": [["Sr", "2g", 0, 0, 0.2849], ["Ca", "1c", 0.5, 0.5, 0], ["B", "1d", 0.5, 0.5, 0.5], ["N", "1a", 0, 0, 0], ["N", "2h", 0.5, 0.5, 0.3392]], "relaxed_in": "r²SCAN", "starting_structure": "a calculated one, made by putting other elements into a structure from the Materials Project or the Crystallography Open Database and relaxing it with the learned potential PET-OMat"}, "ground_state": {"method": "r²SCAN", "program": "dft", "energy_above_hull_meV_per_atom": 18, "magnetic_order": "none"}, "notes_on_the_results": {"notes": ["The bands are r²SCAN's, corrected by a fit to HSE06's own levels at 63 k-points. Near the edges the fit misses a point that is left out of it by about 2 meV, on average.", "The bands have a gap of 1.69 eV, against a gap of 1.22 eV in r²SCAN with spin–orbit coupling.", "Within 0.3 eV of their bottom, the conduction bands have minima at Γ (one valley).", "The sums count the calculated bands' states within 1.2 eV of the band edges, with BoltzTraP2's limit on the Fermi function's argument (fd._FD_XMAX) set to 60. For the second set, our script finds the mean squared velocity at each energy in bins of 0.005 meV, on up to eight randomly shifted k-meshes.", "BoltzTraP2 interpolated the bands from 228 k-points that symmetry leaves distinct, and misses further points near the edges by about 1 meV. The crystal's lattice planes lie up to 8.4 Å apart, so each k-point near a band edge was put on a line of 12 across the zone, at right angles to those planes. As a check, the sums were repeated with lines of half as many, and with a Fourier series that is smoother from one line to the next, each time with other random shifts. That changes the given tables of Seebeck coefficients and conductivities by 5% or less, with a coefficient's size taken as at least 86 μV/K and at most 500. Any that it changes by over 5%, or doesn't give, is null, as is an axis's coefficient wherever its conductivity is. So is any mass or power factor that rests on one, or itself changes by over 10%, or whose best doping isn't settled.", "The undoped values hang on the gap, and the coefficient above all on the assumption that electrons and holes have the same relaxation time. At 900 K they hold only for a perfect crystal, since a real one's defects can outnumber so few carriers. At 300 and 600 K so few carriers cross the gap that they aren't given.", "A Seebeck coefficient is also null where the Fermi level would lie over 0.5 eV beyond the gap, which wasn't calculated.", "The highest power factor is sought among the dopings of 10¹⁷ to 10²¹ per cm³ that give the coefficient the carriers' own sign, and leave the Fermi level within 0.5 eV of the gap. At 900 K it is still rising at one of those limits. At 900 K its coefficient is under 100 μV/K in size, so the carriers' own conduction of heat would leave a poor thermoelectric."]}, "run_times": {"this_property": ["r²SCAN+SOC single point with band energies, 3 runs (7 atoms, 72 k-points): from 9 s (bands at 40 k-points) to 14 s (bands at 56 k-points) on 16 vCPUs (Intel Xeon), summing to 36 s.", "r²SCAN+SOC single point with band energies, 2 runs (7 atoms, 72 k-points): 10 s (bands at 4 k-points) and 12 s (bands at 15 k-points) on 4 vCPUs (Intel Xeon).", "Gaussian-process model of a hybrid's correction to the bands, 3 runs: 1 s each on 4 vCPUs (Intel Xeon), summing to 3 s.", "HSE06+SOC single point with band energies, 2 runs (7 atoms, 64 k-points, light settings): 38 s (bands at 28 k-points) and 57 s (bands at 20 k-points) on 16 vCPUs (Intel Xeon).", "r²SCAN+SOC single point with band energies (7 atoms, 72 k-points, bands at 110 k-points): 24 s on 16 vCPUs (Intel Xeon).", "BoltzTraP2, band interpolation and Boltzmann transport, 3 runs (7 atoms, 6 bands): from 7 s (228 irreducible k-points) to 9 s (165 irreducible k-points) on 4 vCPUs (AMD EPYC), summing to 25 s.", "BoltzTraP2, band interpolation and search for valleys (7 atoms, 6 bands, 124 irreducible k-points): 3 s on 4 vCPUs (AMD EPYC).", "Together these used 45 vCPU-minutes."]}}